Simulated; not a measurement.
{"formula": "Zr6Pt2P", "space_group": "P-62m", "property": "electric field gradients and quadrupole couplings", "method": {"name": "r²SCAN", "program": "dft", "known_error": "In our tests on 74 crystals, 83 quadrupole couplings of various elements lay typically 10% from the measured ones, and within 25% four times in five, though small ones can be far off."}, "notes": ["The gradients are for atoms at rest. Vzz is the tensor's principal value of largest size. A coupling is the size of eQVzz/h, for the isotope's tabulated quadrupole moment Q (Stone, IAEA, INDC(NDS)-0833, 2021). A site's number counts its element's sites in the structure's order.", "Spin–orbit coupling is left out, which can move the gradients at and beside Pt. In our tests it moved some heavy elements' by next to nothing, and Bi's in Bi₂Se₃ by over half."], "caution": "Some of these results are doubtful; see the notes after them.", "structure": {"cell": {"a": 7.36, "c": 3.805}, "sites": [["Zr", "3f", 0.2581, 0, 0], ["Zr", "3g", 0.6023, 0, 0.5], ["Pt", "2c", "1/3", "2/3", 0], ["P", "1b", 0, 0, 0.5]], "relaxed_in": "r²SCAN", "starting_structure": "a calculated one from the Alexandria database"}, "values": {"sites": {"Zr1": {"Vzz_1e21_V_per_m2": 4.66, "asymmetry": 0.39, "Vzz_axis": "along c", "isotope": "91Zr", "quadrupole_coupling_size_MHz": 19.8, "highest_NQR_line_MHz": 5.79}, "Zr2": {"Vzz_1e21_V_per_m2": 7.12, "asymmetry": 0.06, "Vzz_axis": "at right angles to c (towards a neighbouring P)", "isotope": "91Zr", "quadrupole_coupling_size_MHz": 30.3, "highest_NQR_line_MHz": 9.08}, "Pt": {"Vzz_1e21_V_per_m2": null}, "P": {"Vzz_1e21_V_per_m2": -1.97, "asymmetry": 0.0}}}, "ground_state": {"method": "r²SCAN", "program": "dft", "energy_above_hull_meV_per_atom": 74, "magnetic_order": "none"}, "notes_on_the_results": {"notes": ["In 10²¹ V/m², Vzz comes out as +6.2 (asymmetry 0.00) at Pt. That isn't given as a value, since it's what is left of large parts that cancel, on which our codes have disagreed.", "At P, a coarser mesh of k-points may change the gradient by up to a quarter, or by 0.04 × 10²¹ V/m² where it is small."]}, "run_times": {"this_property": ["r²SCAN single point with electric field gradients (9 atoms, 2,662 k-points): 16 s on 16 vCPUs (AMD EPYC).", "r²SCAN single point with electric field gradients (9 atoms, 1,377 k-points): 36 s on 4 vCPUs (AMD EPYC).", "Together these used 6.7 vCPU-minutes."]}}